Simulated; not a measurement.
{"formula": "Cu2ZnSiS4", "space_group": "Pc", "property": "point defect", "of": {"defect": "Al on Zn's site"}, "method": {"name": "HSE06 supercell at one k-point, with the atoms held where r²SCAN left them after a search in PBEsol, and corrected for its size", "program": "VASP 6.6.1, with our DFT code for the band gap and the permittivities, and pydefect 0.10.1 for the correction", "known_error": "Twenty donors' levels were 0.13 eV from measured ones on average, but the eight deeper than 0.1 eV were 0.3 off and the worst 1.2."}, "notes": ["Charges from +1 to −3 were calculated, in a supercell of 64 atoms whose images lie 11.5 Å apart. There, at one mean-value k-point, away from Γ, VASP relaxed 17 defect structures with PBEsol, and then, with r²SCAN, the best at each charge that the defect held. A relaxation stops, often at its first step in the second functional, once it is predicted to gain under 4 meV more in the first or 8 meV in the second, and that gain is counted. One that runs out of steps may have up to 50 meV left. The size correction (after Kumagai and Oba) uses a static permittivity of 8.5 to 9.0 by axis.", "Only the nearest neighbours are listed, so longer bonds may be left out.", "The remaining notes are on the crystal's structure and ground state.", "r²SCAN puts Cu's and Ag's filled d levels too high, so such a compound's gap is typically 0.6 to 1.1 eV too narrow, and can close."], "caution": "Some of these results are doubtful; see the notes after them.", "values": {"host_band_gap_eV": 3.05, "stable_charges": [1, -1], "transition_levels": [{"charges": "+1/-1", "above_valence_band_eV": 2.47, "below_conduction_band_eV": 0.58}]}, "structure": {"cell": {"a": 6.112, "b": 6.368, "c": 9.575, "beta": 129.64}, "sites": [["Cu", "2a", 0, 0.1542, 0], ["Cu", "2a", 0.2458, 0.329, 0.7508], ["Zn", "2a", 0.747, 0.3254, 0.2467], ["Si", "2a", 0.5033, 0.1732, 0.499], ["S", "2a", 0.1566, 0.175, 0.5034], ["S", "2a", 0.3762, 0.3297, 0.2586], ["S", "2a", 0.6209, 0.1424, 0.9947], ["S", "2a", 0.8625, 0.3263, 0.7397]], "relaxed_in": "r²SCAN", "starting_structure": "a calculated one from the Materials Project"}, "ground_state": {"method": "r²SCAN", "program": "our DFT code", "energy_above_hull_meV_per_atom": 0, "magnetic_order": "none"}, "notes_on_the_results": {"notes": ["VASP then ran HSE06 on four of the defect's structures and on the perfect cell, with the atoms held. Those are the states that were stable in r²SCAN or might become so, and the hybrid hasn't tested any other charge. The valence-band top is the perfect cell's highest level, moved by r²SCAN's step from its k-point to the true top, and the gap of 3.1 eV is HSE06's by our DFT code.", "As the Fermi level rises through the gap, the defect's charge goes from +1 to −1. (+1/−1) lies 2.47 eV above the valence-band top and 0.58 eV below the conduction-band bottom. It takes more than one electron at once (negative U), and there the charge 0 lies 0.27 eV higher.", "Counting from the valence-band top, the study from r²SCAN's energies, in the same gap, has (+1/−1) at 2.44 eV.", "At a charge of +1, it has 4 S at 2.26 to 2.29 Å, where Zn had 4 S at 2.33 Å. At a charge of −1, it has 4 S at 2.27 to 2.56 Å and 1 Si at 2.50 Å, where Zn had 4 S at 2.33 Å, and lies 0.6 Å off the site.", "HSE06 often makes so wide a gap too narrow, by a few tenths of an eV or, in the widest, by over 2 eV, so levels may lie further from one edge or both than is given, and one just inside the true gap may be missed."]}, "run_times": {"this_property": ["Our DFT code, r²SCAN single point (16 atoms, 36 k-points): 18 s on 4 vCPUs (Intel Xeon Platinum 8488C).", "Our DFT code, HSE06 single point with band energies (16 atoms, 36 k-points, bands at 3 k-points): 1.7 min on 16 vCPUs (AMD EPYC).", "Our DFT code, r²SCAN single point with band energies (16 atoms, 64 k-points, bands at 4 k-points): 24 s on 4 vCPUs (AMD EPYC).", "Our DFT code, r²SCAN DFPT Γ-point phonons, permittivity and Born charges with their ground state (16 atoms, 54 k-points, further k-points of its own for the field's response): 7.7 min on 4 vCPUs (Intel Xeon Platinum 8259CL).", "pydefect, finite-size charge corrections, 27 runs: 1 to 4 s each on 4 vCPUs, summing to 58 s.", "Its runs, timed or not, include those on the perfect crystal, and the semilocal search for the defect's structures."]}}